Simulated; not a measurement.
{"material": "amorphous Al₅₅Zn₃₅Si₁₀ oxide", "family": "silicate glasses and oxynitrides", "design": {"base": "Al", "second": "Si", "second_percent": 10, "third": "Zn", "third_percent": 35, "fourth": null, "fourth_percent": 0, "nitrogen": 0}, "nominal_atomic_percent": {"Al": 23.16, "O": 57.89, "Si": 4.21, "Zn": 14.74}, "method": "One cell of this glass, which learned potentials quenched from the melt and DFT then relaxed. One cell's values scatter about the glass's. Springs kept the hot anions from pairing. So fast a quench leaves more disorder than a real glass has, and the composition may really crystallise or unmix. VASP then calculated the cells in r²SCAN+rVV10 at one k-point, without spin. A cell counts as relaxed if no force is over 0.15 eV/Å. A learned potential proposes how the ions follow a strain or a field, and directions in which it slides are pinned. That can leave one cell's modulus a fifth too high. The moduli are Voigt's averages, an upper bound. Neighbours are counted within 1.32 times the cation's usual distance to its three nearest anions, and their means are over the cations. The mean bond length averages each kind of bond's median. The formation energy is from the elements' crystals and molecules, whose runs had their own cutoff and k-meshes, with no correction. The electrons' responses are plain r²SCAN's. The spectrum is of independent electrons on a finer mesh, with the empty bands raised by HSE06's shift. Tauc's line is fitted where α is 30,000 to 200,000 per cm, and no gap is given where it ends well below the cells' lowest transitions. The index is at 633 nm, from ε∞ in a finite field, with that spectrum's dispersion.", "check_against_measurements": {"summary": "Against measurements on dense films and bulk glasses of oxides and oxynitrides, this method's mean error, and its root-mean-square error in a change, were: density 1% low and 5% (45 cases); Young's modulus 18% low and 21% (29 cases); index 1% high and 3% (34 cases); dielectric constant κ 3% low and 37% (76 cases); Tauc gap 13% low and 23% (31 cases, and 1 with no value). Over amorphous materials of all sorts, they were 1% high and 2% for 50 bond lengths, and 1% high and 13% for 53 coordination numbers. No formation energy or thermal conductivity was compared.", "properties": {"density": {"bar": "met", "least_change_taken_as_resolved": "12%"}, "Young's modulus": {"bar": "missed, with an error in a change of 21% (23% among films), against a bar of 11% and 64% for predicting no change", "least_change_taken_as_resolved": "26%"}, "refractive index": {"bar": "missed, with an error in a change of 4.1% among films, against a bar of 3.5% and 19% for predicting no change", "least_change_taken_as_resolved": "7%"}, "dielectric constant κ": {"bar": "missed, with an error in a change of 37% (45% among films), against a bar of 15% and 90% for predicting no change", "least_change_taken_as_resolved": "45%"}, "Tauc gap": {"bar": "missed, with an error in a change of 23%, against a bar of 9% and 39% for predicting no change", "least_change_taken_as_resolved": "26%"}, "mean bond length": {"bar": "missed, with an error in a change of 2.7% among films, against a bar of 2% and 22% for predicting no change", "least_change_taken_as_resolved": "4%"}, "mean coordination number": {"bar": "missed, with an error in a change of 13% (15% among films), against a bar of 10% and 69% for predicting no change", "least_change_taken_as_resolved": "17%"}}}, "atoms_in_the_cell": {"Al": 24, "O": 59, "Si": 4, "Zn": 15}, "density_g_per_cm3": 3.85, "youngs_modulus_gpa": 127.245, "mean_coordination": 4.395, "mean_bond_length_angstrom": 1.852, "formation_energy_ev_per_atom": -2.703, "static_dielectric_constant": 10.003, "refractive_index": 1.741, "tauc_gap_ev": 4.182, "bulk_modulus_gpa": 113.495, "shear_modulus_gpa": 48.45, "electronic_dielectric_constant": 2.973, "hse06_gap_between_levels_at_gamma_ev": 4.415, "failures": [], "structure_from_the_learned_potential": {"cubic_cell_side_angstrom": 10.552, "positions_angstrom": {"Al": [[3.189, 0.585, 6.451], [7.75, 8.141, 8.178], [4.962, 3.203, 2.327], [8.119, 0.69, 8.001], [5.669, 6.775, 9.533], [10.547, 7.817, 3.948], [7.946, 9.235, 0.125], [0.453, 3.879, 5.235], [2.397, 7.741, 2.078], [2.106, 4.64, 2.298], [4.508, 8.82, 7.773], [4.467, 6.192, 6.83], [8.563, 5.412, 4.09], [7.499, 8.062, 3.104], [9.544, 10.427, 2.229], [4.939, 6.632, 1.928], [1.031, 3.82, 10.242], [0.175, 2.825, 7.693], [1.543, 10.073, 4.213], [4.113, 0.805, 3.731], [8.772, 4.984, 9.276], [2.938, 3.583, 7.718], [7.244, 9.381, 5.924], [2.501, 6.807, 9.433]], "O": [[4.599, 5.035, 5.472], [0.69, 7.385, 5.529], [6.44, 3.322, 6.826], [4.612, 3.303, 8.802], [8.672, 0.495, 0.605], [4.861, 7.003, 3.801], [10.361, 2.403, 5.944], [6.211, 9.017, 7.374], [2.339, 5.071, 9.946], [7.003, 5.594, 4.939], [6.751, 1.554, 8.809], [1.639, 10.355, 5.996], [0.639, 4.628, 1.263], [9.634, 5.016, 5.406], [8.292, 9.145, 2.0], [8.497, 8.311, 6.553], [6.728, 6.855, 2.119], [0.919, 10.026, 9.292], [4.227, 8.294, 1.409], [4.308, 10.537, 5.256], [3.223, 5.376, 7.659], [2.356, 0.908, 3.45], [1.84, 7.919, 0.251], [0.698, 7.203, 2.482], [10.409, 9.602, 3.845], [10.261, 4.054, 9.015], [8.908, 7.132, 3.797], [9.604, 1.581, 8.303], [3.948, 7.812, 6.407], [3.425, 2.322, 6.531], [0.762, 2.215, 0.557], [9.572, 1.427, 3.115], [3.539, 10.284, 7.949], [1.365, 7.378, 8.208], [6.118, 10.009, 0.289], [5.888, 6.222, 7.835], [4.984, 10.544, 2.526], [4.127, 7.659, 9.128], [1.257, 4.0, 3.716], [3.451, 0.194, 0.454], [8.565, 4.286, 2.814], [2.539, 8.751, 3.574], [7.081, 7.753, 9.798], [7.927, 0.452, 6.224], [8.688, 5.533, 0.329], [1.308, 4.15, 6.777], [3.332, 3.422, 1.635], [4.871, 2.363, 3.841], [5.203, 5.755, 0.311], [6.158, 2.969, 1.087], [6.661, 8.919, 4.385], [0.58, 10.052, 1.316], [5.438, 4.793, 2.898], [8.597, 6.215, 7.995], [1.806, 2.533, 8.715], [3.111, 6.103, 2.123], [7.256, 4.1, 9.097], [8.284, 9.731, 8.887], [9.74, 8.261, 10.527]], "Si": [[5.515, 5.629, 4.276], [6.217, 3.052, 8.434], [0.605, 9.017, 0.019], [4.707, 9.86, 1.105]], "Zn": [[1.992, 1.108, 1.566], [4.088, 4.219, 10.475], [7.253, 4.84, 1.405], [1.635, 6.147, 6.71], [10.143, 1.064, 10.058], [9.637, 6.774, 6.443], [10.053, 6.461, 1.182], [6.884, 1.35, 0.392], [1.223, 9.073, 7.377], [4.379, 8.656, 4.608], [10.117, 3.187, 2.352], [7.258, 5.15, 6.913], [5.002, 3.012, 5.612], [9.207, 1.219, 4.983], [2.565, 0.698, 9.36]]}}, "structure_relaxed_by_dft": {"cubic_cell_side_angstrom": 10.501, "positions_angstrom": {"Al": [[3.17, 0.592, 6.429], [7.74, 8.09, 8.139], [4.936, 3.167, 2.317], [8.078, 0.681, 7.952], [5.655, 6.735, 9.488], [10.493, 7.781, 3.926], [7.914, 9.184, 0.121], [0.452, 3.856, 5.211], [2.388, 7.711, 2.058], [2.09, 4.618, 2.283], [4.491, 8.788, 7.752], [4.448, 6.167, 6.809], [8.507, 5.372, 4.068], [7.46, 8.017, 3.088], [9.496, 10.382, 2.21], [4.9, 6.588, 1.915], [1.019, 3.805, 10.19], [0.176, 2.813, 7.651], [1.525, 10.04, 4.197], [4.115, 0.797, 3.73], [8.73, 4.972, 9.238], [2.924, 3.576, 7.681], [7.198, 9.337, 5.893], [2.498, 6.752, 9.372]], "O": [[4.553, 5.005, 5.459], [0.7, 7.345, 5.49], [6.448, 3.294, 6.783], [4.591, 3.28, 8.737], [8.621, 0.497, 0.602], [4.799, 6.963, 3.781], [10.329, 2.372, 5.909], [6.191, 8.961, 7.346], [2.328, 5.031, 9.917], [6.954, 5.571, 4.911], [6.707, 1.524, 8.764], [1.632, 10.304, 5.973], [0.618, 4.608, 1.259], [9.562, 4.971, 5.398], [8.255, 9.095, 1.988], [8.475, 8.288, 6.507], [6.683, 6.814, 2.117], [0.908, 9.978, 9.227], [4.201, 8.25, 1.398], [4.311, 10.488, 5.256], [3.209, 5.368, 7.661], [2.358, 0.925, 3.461], [1.844, 7.88, 0.24], [0.7, 7.173, 2.467], [10.343, 9.565, 3.832], [10.21, 4.046, 8.962], [8.864, 7.084, 3.775], [9.547, 1.584, 8.254], [3.918, 7.781, 6.392], [3.402, 2.323, 6.491], [0.756, 2.208, 0.551], [9.533, 1.431, 3.087], [3.531, 10.249, 7.925], [1.337, 7.331, 8.172], [6.086, 9.949, 0.267], [5.874, 6.176, 7.798], [4.971, 10.498, 2.509], [4.116, 7.62, 9.091], [1.271, 4.009, 3.714], [3.427, 0.205, 0.456], [8.477, 4.226, 2.811], [2.523, 8.731, 3.542], [7.058, 7.712, 9.758], [7.869, 0.46, 6.183], [8.646, 5.502, 0.344], [1.308, 4.139, 6.746], [3.296, 3.366, 1.635], [4.895, 2.338, 3.831], [5.192, 5.706, 0.309], [6.095, 2.949, 1.044], [6.612, 8.86, 4.363], [0.581, 10.01, 1.304], [5.381, 4.763, 2.877], [8.56, 6.216, 7.972], [1.795, 2.524, 8.674], [3.091, 6.068, 2.093], [7.231, 4.072, 9.064], [8.268, 9.679, 8.84], [9.693, 8.208, 10.471]], "Si": [[5.463, 5.597, 4.255], [6.197, 3.029, 8.389], [0.609, 8.972, 0.01], [4.681, 9.81, 1.09]], "Zn": [[2.005, 1.152, 1.581], [4.08, 4.164, 10.424], [7.189, 4.819, 1.384], [1.642, 6.124, 6.661], [10.087, 1.063, 10.003], [9.6, 6.745, 6.413], [10.011, 6.446, 1.164], [6.838, 1.334, 0.376], [1.198, 9.03, 7.349], [4.347, 8.613, 4.591], [10.04, 3.174, 2.302], [7.252, 5.123, 6.861], [4.996, 2.989, 5.593], [9.152, 1.213, 4.946], [2.546, 0.716, 9.316]]}}, "run_times": ["melt and quench on the learned potential PET-MAD-S 1.6 (with VASP's single points, to correct its pressure), 6 runs (98 to 102 atoms): 5,230 to 8,225 s each on 4 vCPUs (AMD EPYC, Intel Xeon).", "r²SCAN+rVV10 relaxation in VASP, 6 runs (98 to 102 atoms): 459 to 2,076 s each on 16 vCPUs (AMD EPYC, Intel Xeon).", "r²SCAN response to a field in VASP, 4 runs (100 to 102 atoms): 562 to 2,416 s each on 16 vCPUs (AMD EPYC, Intel Xeon).", "r²SCAN+rVV10 force constants in VASP, 4 runs (100 to 102 atoms): 979 to 1,251 s each on 16 vCPUs (AMD EPYC, Intel Xeon).", "r²SCAN+rVV10 elastic constants in VASP, 6 runs (98 to 102 atoms): 1,586 to 2,411 s each on 16 vCPUs (AMD EPYC, Intel Xeon).", "HSE06 levels in VASP, 4 runs (100 to 102 atoms): 174 to 233 s each on 16 vCPUs (AMD EPYC).", "r²SCAN optical spectrum in VASP, 4 runs (100 to 102 atoms): 455 to 1,241 s each on 16 vCPUs (AMD EPYC, Intel Xeon)."]}